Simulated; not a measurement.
{"formula": "C15H23NO", "space_group": "C2", "property": "Bader charges", "method": {"name": "r²SCAN+rVV10, with Bader's analysis of the density", "program": "our DFT code", "known_error": "In our tests on over 100 crystals, our DFT code's and VASP's mean charges of an element differed by 0.01 e in the median, and by about 0.3 e at most, in perchlorates, where our DFT code's match a calculation with all the electrons."}, "notes": ["Sites are numbered by element in the order of the structure's list, and are given only where an element's atoms differ by 0.05 e or more.", "A Bader charge is not an oxidation state: in a salt it's usually smaller, and in an alloy it also counts how the atoms share the space.", "Our own script averages the atoms' charges, and gives any maximum of the density on a bond between two like atoms of a non-metal or metalloid to those atoms.", "The remaining notes are on the crystal's structure and ground state.", "In a crystal of molecules, the gap in r²SCAN+rVV10 was typically 35 to 45% narrower than by G₀W₀ in our tests."], "structure": {"cell": {"a": 15.991, "b": 5.78, "c": 14.488, "beta": 95.82}, "sites": [["C", "4c", 0.0288, -0.0047, 0.2134], ["C", "4c", 0.065, 0.0478, 0.3847], ["C", "4c", 0.0784, 0.3778, 0.2758], ["C", "4c", 0.0871, 0.1159, 0.2884], ["C", "4c", 0.1022, 0.4572, 0.9253], ["C", "4c", 0.1091, 0.6279, 0.5954], ["C", "4c", 0.1323, 0.2437, 0.9584], ["C", "4c", 0.1472, 0.5849, 0.8658], ["C", "4c", 0.176, 0.2517, 0.6483], ["C", "4c", 0.1906, 0.4916, 0.6108], ["C", "4c", 0.2077, 0.1591, 0.9316], ["C", "4c", 0.2224, 0.5, 0.838], ["C", "4c", 0.2307, 0.1395, 0.2258], ["C", "4c", 0.2523, 0.2867, 0.8717], ["C", "4c", 0.2447, 0.1338, 0.3297], ["H", "4c", 0.0004, 0.0958, 0.3937], ["H", "4c", 0.0358, 0.0555, 0.7851], ["H", "4c", 0.0143, 0.4279, 0.2867], ["H", "4c", 0.0308, 0.8083, 0.2235], ["H", "4c", 0.0432, 0.5245, 0.9449], ["H", "4c", 0.0478, 0.034, 0.1447], ["H", "4c", 0.0719, 0.8611, 0.3947], ["H", "4c", 0.0609, 0.5259, 0.5551], ["H", "4c", 0.0867, 0.6744, 0.6616], ["H", "4c", 0.1069, 0.1358, 0.4378], ["H", "4c", 0.0973, 0.1428, 0.0046], ["H", "4c", 0.0887, 0.4309, 0.2054], ["H", "4c", 0.121, 0.4753, 0.3252], ["H", "4c", 0.1187, 0.787, 0.5573], ["H", "4c", 0.1239, 0.7518, 0.8405], ["H", "4c", 0.1408, 0.2587, 0.7088], ["H", "4c", 0.14, 0.1512, 0.5943], ["H", "4c", 0.1893, 0.7218, 0.1505], ["H", "4c", 0.2317, -0.006, 0.9578], ["H", "4c", 0.2134, 0.3111, 0.1989], ["H", "4c", 0.2336, 0.2992, 0.3623], ["H", "4c", 0.2357, 0.1652, 0.6684], ["H", "4c", 0.2507, 0.822, 0.4821], ["O", "4c", 0.2212, 0.4704, 0.5202], ["N", "4c", 0.1724, 0.0225, 0.2806]], "relaxed_in": "r²SCAN+rVV10", "starting_structure": "a measured one from the Crystallography Open Database"}, "values": {"mean_charges_e": {"C": 0.07, "H": 0.05, "O": -1.15, "N": -1.04}, "charges_of_unlike_sites_e": {"C1": -0.02, "C2": -0.02, "C3": -0.04, "C4": 0.4, "C5": -0.05, "C6": -0.02, "C7": -0.05, "C8": -0.05, "C9": -0.03, "C10": 0.53, "C11": -0.05, "C12": -0.01, "C13": 0.26, "C14": -0.04, "C15": 0.27, "H1": 0.0, "H2": 0.01, "H3": 0.01, "H4": 0.01, "H5": 0.03, "H6": -0.01, "H7": 0.01, "H8": 0.01, "H9": 0.01, "H10": 0.02, "H11": 0.03, "H12": -0.01, "H13": 0.02, "H14": 0.01, "H15": 0.05, "H16": 0.02, "H17": 0.01, "H18": 0.05, "H19": 0.07, "H20": 0.05, "H21": 0.04, "H22": 0.03, "H23": 0.6}, "mean_basin_volumes_Å3": {"C": 9.5, "H": 6.7, "O": 16.1, "N": 11.7}}, "ground_state": {"method": "r²SCAN+rVV10", "program": "our DFT code", "energy_above_hull_meV_per_atom": 131, "magnetic_order": "none"}, "notes_on_the_results": {"notes": ["The basins leave out 3% of the cell, where the density is under 0.001 electrons per bohr³.", "The remaining notes are on the crystal's structure and ground state.", "Its volume ends 7% smaller than in the measured structure from which it began. The calculation leaves out thermal and zero-point expansion."]}, "run_times": {"this_property": ["Our DFT code, r²SCAN+rVV10 single point with Bader charges (80 atoms, 80 k-points): 73 s on 16 vCPUs (Intel Xeon)."]}}